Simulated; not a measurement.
{"formula": "Ca3Ni2O7", "space_group": "Cmc2_1", "property": "surface energy and band edges", "of": {"face": "(0 0 1)", "terminations": ["2 O, with Ca at 0.87 Å beneath it as cut", "2 O, with 2 Ca at 0.88 Å beneath it as cut"]}, "method": {"name": "r²SCAN on a slab, with HSE06 for the band edges that are marked so", "program": "dft", "known_error": "We haven't tested such a face's values against measurement."}, "notes": ["The slab has no spin, so any moment that Ni would take up at the face is left out.", "The cut breaks 20.1 Ca–O (2.36 to 2.90 Å) and 8.0 Ni–O (1.87 to 1.88 Å) bonds per nm², for the two new faces together.", "The slab's two sides differ, so its energy and stress are their means, and any pair of numbers is in the order of the terminations.", "The slab's atoms weren't shaken in DFT, so any distortion that orders the orbitals at the face may have been missed. In our tests with a U on six faces whose ions have a choice of orbitals, shaking lowered two surface energies, by 12 and 23%.", "The slab is bare and stoichiometric. A learned potential (PET-OMat) chose its cut and starting positions, from which r²SCAN relaxed it, with its middle held. A reconstruction may have been missed."], "caution": "Some of these results are doubtful; see the notes after them.", "values": {"mean_surface_energy_J_per_m2": 1.12, "ionisation_energy_eV": null, "electron_affinity_eV": null, "mean_tensile_surface_stress_averaged_over_directions_N_per_m": 0.3, "outer_atoms_move_out_from_slab_middle_A": [{"O": -0.13}, {"O": -0.1}]}, "structure": {"cell": {"a": 19.236, "b": 5.181, "c": 5.205}, "sites": [["Ca", "4a", 0, 0.2427, 0], ["Ca", "8b", 0.1862, 0.2468, 0.0824], ["Ni", "8b", 0.0972, 0.2489, 0.5451], ["O", "4a", 0, 0.3209, 0.5523], ["O", "8b", 0.0836, 0.0437, 0.251], ["O", "8b", 0.1107, 0.4594, 0.8339], ["O", "8b", 0.1946, 0.2091, 0.5451]], "relaxed_in": "r²SCAN", "starting_structure": "a calculated one from the Materials Project", "slab": {"atoms": 72, "thickness_A": 15.6, "surface_cell": {"a": 5.18, "b": 9.96, "gamma": 105.1}}}, "ground_state": {"method": "r²SCAN", "program": "dft", "energy_above_hull_meV_per_atom": 61, "magnetic_order": "none"}, "notes_on_the_results": {"notes": ["Once relaxed, the slab seems to have an electric field inside, which tilts its levels from one face to the other. So its levels are unreliable, and aren't given as values.", "In r²SCAN+U (U = 2.4 eV on Ni) the crystal is a metal. Here it's relaxed and cut without the U, which our slabs keep only for closed shells, or for magnets with a clear gap. The slab's d or f electrons may still have settled in other orbitals than the crystal's, which isn't checked directly.", "The remaining notes are on the crystal's structure and ground state.", "In r²SCAN, a gap as narrow as this crystal's is often half the real one, or less."]}, "run_times": {"this_property": ["The learned potential PET-OMat, first guess at the structure, which DFT may not use (24 atoms): 13 s on 4 vCPUs (AMD EPYC).", "The learned potential PET-OMat, screening and relaxations of candidate slabs, 4 runs: from 77 s (at most 128 atoms, 1 face) to 10 min (at most 128 atoms, 12 faces) on 16 vCPUs (AMD EPYC), summing to 21 min.", "r²SCAN relaxation in a fixed cell, 8 runs (cell with vacuum): from 21 s (48 atoms, 25 k-points, 5 steps) to 2.4 min (96 atoms, 28 k-points, 6 steps) on 16 vCPUs (AMD EPYC), summing to 8.6 min.", "r²SCAN single point, 13 runs: from 16 s (48 atoms, 8 k-points, cell with vacuum) to 3.9 min (96 atoms, 66 k-points, cell with vacuum) on 16 vCPUs (AMD EPYC), summing to 17 min.", "r²SCAN single point, 3 runs: from 38 s (24 atoms, 126 k-points) to 41 s (48 atoms, 16 k-points, cell with vacuum) on 4 vCPUs (AMD EPYC), summing to 2.0 min.", "r²SCAN single point with band energies, 3 runs (cell with vacuum): from 1.8 min (72 atoms, 18 k-points, bands at 18 k-points) to 5.5 min (96 atoms, 66 k-points, bands at 18 k-points) on 16 vCPUs (AMD EPYC), summing to 9.8 min.", "r²SCAN single point with band energies (24 atoms, 72 k-points, bands at 1 k-point): 22 s on 4 vCPUs (AMD EPYC).", "HSE06 single point with band energies (24 atoms, 72 k-points, bands at 3 k-points): 70 s on 16 vCPUs (AMD EPYC).", "HSE06 single point (24 atoms, 72 k-points): 2.0 min on 16 vCPUs (AMD EPYC).", "HSE06 single point with band energies (24 atoms, 72 k-points, bands at 4 k-points): 72 s on 16 vCPUs (AMD EPYC).", "HSE06 single point, 3 runs (cell with vacuum): from 2.2 min (48 atoms, 8 k-points) to 4.9 min (72 atoms, 12 k-points) on 16 vCPUs (AMD EPYC), summing to 9.7 min.", "Together these used 19 vCPU-hours.", "These runs were for 3 cuts of its faces together."]}}